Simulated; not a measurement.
{"formula": "NiC2O4", "space_group": "P2_1/c", "property": "band gap", "method": {"name": "HSE06, without phonons or spin–orbit coupling", "program": "dft", "known_error": "In our tests on 44 magnetic insulators of 3d metals, HSE06 missed the measured gap, mostly an edge of absorption, by 0.7 eV on average, and was usually too wide."}, "notes": ["Whether the gap is direct is judged in the zone of the magnetic cell, which is twice as large as the crystal's primitive cell and folds its bands.", "Excitations within a partly filled d shell can absorb light far below this gap.", "The remaining notes are on the crystal's structure and ground state.", "r²SCAN+U can choose the wrong magnetic order, or give one to a crystal that really has none."], "structure": {"cell": {"a": 5.307, "b": 4.982, "c": 6.008, "beta": 119.97}, "sites": [["Ni", "2a", 0, 0, 0], ["C", "4e", 0.4548, 0.1221, 0.9101], ["O", "4e", 0.1972, 0.2078, 0.8197], ["O", "4e", 0.3572, 0.7196, 0.633]], "relaxed_in": "r²SCAN+U (U = 2.4 eV on Ni)", "starting_structure": "a calculated one from the Materials Project"}, "values": {"band_gap_eV": 5.05, "gap_type": "indirect", "least_direct_gap_eV": 5.18, "sizes_of_the_largest_moments_within_atomic_spheres_μB": {"Ni": 1.72}}, "ground_state": {"method": "r²SCAN+U", "program": "dft", "energy_above_hull_meV_per_atom": 88, "band_gap_eV": 3.81, "magnetic_order": "antiferromagnetic"}, "run_times": {"this_property": ["HSE06 single point with band energies (28 atoms, 18 k-points, bands at 2 k-points, spin-polarised): 1.8 min on 16 vCPUs (AMD EPYC)."]}}